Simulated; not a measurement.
{"formula": "K2Ru(NO)(NO2)2Cl3", "space_group": "P2_1/m", "property": "effective masses", "method": {"name": "r²SCAN without spin–orbit coupling or phonons, as the bare bands' conductivity masses, averaged over each edge's carriers at 300 K", "program": "The DFT code and BoltzTraP2 26.3.1"}, "notes": ["A carrier's mass is the harmonic mean over directions.", "The distance to the next band is the least at one k-point, among the states within 0.1 eV of the edge.", "A density-of-states mass gives the effective density of states at 300 K, and can lie under the conductivity mass where a band isn't parabolic.", "Values are capped at 50 mₑ. A heavier mass is only rough, and the interpolation's noise can make it far too light.", "Coordinates of k are in the reciprocal axes of the conventional cell.", "The remaining notes are on the crystal's structure and ground state.", "The gap in r²SCAN is typically 20 to 30% too narrow, by our tests."], "caution": "Some of these results are doubtful; see the notes after them.", "structure": {"cell": {"a": 6.897, "b": 7.653, "c": 10.322, "beta": 102.59}, "sites": [["K", "2e", 0.1047, 0.25, 0.1308], ["K", "2e", 0.7152, 0.25, 0.469], ["Ru", "2e", 0.385, 0.25, 0.7642], ["N", "2e", 0.5014, 0.25, 0.9311], ["N", "4f", 0.1953, 0.0565, 0.803], ["Cl", "2e", 0.208, 0.25, 0.5441], ["Cl", "4f", 0.4, 0.5258, 0.294], ["O", "2e", 0.5629, 0.25, 0.0434], ["O", "4f", 0.1304, 0.5561, 0.7206], ["O", "4f", 0.1542, 0.0526, 0.9141]], "relaxed_in": "r²SCAN", "starting_structure": "a measured one from the Crystallography Open Database"}, "values": {"electron_mass_mₑ": 9.6, "electron_masses_by_direction_mₑ": {"along c": 6.6, "along b": 6.7, "normal to the bc plane": "over 50"}, "electron_density_of_states_mass_mₑ": 7.7, "effective_density_of_conduction_states_at_300_K_per_cm3": 5.4e+20, "conduction_bottom_at": "zone-boundary point k = (0, 0, 0.5)", "distance_to_the_next_conduction_band_eV": 0.01, "hole_mass_mₑ": 8.8, "hole_masses_by_direction_mₑ": {"along b": 5.8, "along a": 6.0, "normal to the ab plane": "over 50"}, "hole_density_of_states_mass_mₑ": 11, "effective_density_of_valence_states_at_300_K_per_cm3": 9.2e+20, "valence_top_at": "near k = (0.5, 0.42, 0)", "distance_to_the_next_valence_band_eV": 0.0}, "ground_state": {"method": "r²SCAN", "program": "dft", "energy_above_hull_meV_per_atom": 37, "magnetic_order": "none"}, "notes_on_the_results": {"notes": ["Electrons, whose edge lies at the zone-boundary point k = (0, 0, 0.5): 6.60 mₑ along c, 6.74 along b and 82 normal to the bc plane, with a harmonic mean of 9.61. Their density-of-states mass, with all bands and valleys, is 7.71 mₑ. At the edge's own wavevector, the next band lies 0.13 eV higher. Among the states within 0.1 eV of the edge, that vertical distance falls to about 0.01 eV.", "Holes, whose edge lies at a point near k = (0.5, 0.42, 0): 5.80 mₑ along b, 6.04 along a and 390 normal to the ab plane, with a harmonic mean of 8.81. Their density-of-states mass, with all bands and valleys, is 11.0 mₑ. At the edge's own wavevector, the next band lies 0.01 eV lower. Among the states within 0.1 eV of the edge, that vertical distance falls to zero.", "The remaining notes are on the crystal's structure and ground state.", "The crystal's relaxation began in space group P-1 with 28 atoms in the primitive cell, and ended within 0.03 Å of the higher symmetry of space group P2_1/m."], "on_the_method": {"known_error": "We have no test on bands as narrow as its electrons' and holes', whose masses depend strongly on the functional, and whose real carriers often hop as small polarons."}}, "run_times": {"this_property": ["r²SCAN single point with band energies, 5 runs (28 atoms, 18 k-points): from 22 s (bands at 50 k-points) to 56 s (bands at 320 k-points) on 16 vCPUs (AMD EPYC), summing to 3.3 min.", "r²SCAN single point with band energies (28 atoms, 18 k-points, bands at 1 k-point): 18 s on 4 vCPUs (AMD EPYC).", "BoltzTraP2, band interpolation and Boltzmann transport (28 atoms, 10 bands, 377 irreducible k-points): 4 s on 4 vCPUs (Intel Xeon).", "Together these used 54 vCPU-minutes."]}}